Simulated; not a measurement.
{"formula": "CsAg2ReBr8", "space_group": "P-1", "property": "electric field gradients and quadrupole couplings", "method": {"name": "r²SCAN+rVV10", "program": "dft", "known_error": "In our tests on 74 crystals, none a known magnet or with a U, 83 quadrupole couplings lay typically 10% from the measured ones, but small ones can be far off, and in four salts with nearly degenerate d orbitals Fe's Mössbauer splittings were mostly 1.6 to 3 times too large."}, "notes": ["The gradients are for atoms at rest. Vzz is the tensor's principal value of largest size. A coupling is the size of eQVzz/h, for the isotope's tabulated quadrupole moment Q (Stone, IAEA, INDC(NDS)-0833, 2021). A site's number counts its element's sites in the structure's order. The gradients are calculated with harder PAW data than usual, which can change the gradients at elements other than Re by about a tenth.", "Spin–orbit coupling is left out, which can move the gradients at and beside Re. In our tests it moved some heavy elements' by next to nothing, and Bi's in Bi₂Se₃ by over half.", "The gradients are those of the magnetic state, whose order, uneven filling of the orbitals or slight distortion can give a site a gradient or an asymmetry that the structure's symmetry forbids. Where it makes a site's atoms differ, the largest is given. An NQR line leaves out the hyperfine field of that order, which would split it.", "The remaining notes are on the crystal's structure and ground state.", "Without a U, r²SCAN+rVV10 can turn an insulating oxide or halide with moments into a metal.", "The magnetic orders were compared without spin–orbit coupling, which is strong on Re, and can change which is lowest.", "r²SCAN+rVV10 can give a metal moments that are too large, or that the real one lacks, and can choose the wrong order."], "caution": "Some of these results are doubtful; see the notes after them.", "structure": {"cell": {"a": 6.774, "b": 6.704, "c": 8.189, "alpha": 78.69, "beta": 85.37, "gamma": 88.44}, "sites": [["Cs", "1a", 0, 0, 0], ["Ag", "2i", 0.4763, 0.5055, 0.767], ["Re", "1g", 0, 0.5, 0.5], ["Br", "2i", 0.0252, 0.551, 0.7919], ["Br", "2i", 0.1877, 0.8198, 0.3966], ["Br", "2i", 0.3196, 0.2961, 0.5223], ["Br", "2i", 0.4885, 0.2217, 0.0404]], "relaxed_in": "r²SCAN+rVV10", "starting_structure": "a calculated one from the Alexandria database"}, "values": {"sites": {"Cs": {"Vzz_1e21_V_per_m2": -4.81, "asymmetry": 0.79, "isotope": "133Cs", "quadrupole_coupling_size_MHz": 0.399, "highest_NQR_line_MHz": 0.08}, "Ag": {"Vzz_1e21_V_per_m2": -3.87, "asymmetry": 0.36}, "Re": {"Vzz_1e21_V_per_m2": 10.5, "asymmetry": 0.32, "Vzz_axis": "towards a neighbouring Br", "isotope": "187Re", "quadrupole_coupling_size_MHz": 491, "highest_NQR_line_MHz": 145}, "Br1": {"Vzz_1e21_V_per_m2": 29.8, "asymmetry": 0.31, "isotope": "79Br", "quadrupole_coupling_size_MHz": 223, "highest_NQR_line_MHz": 113}, "Br2": {"Vzz_1e21_V_per_m2": 30.7, "asymmetry": 0.18, "isotope": "79Br", "quadrupole_coupling_size_MHz": 229, "highest_NQR_line_MHz": 115}, "Br3": {"Vzz_1e21_V_per_m2": 23.9, "asymmetry": 0.49, "isotope": "79Br", "quadrupole_coupling_size_MHz": 179, "highest_NQR_line_MHz": 93.0}, "Br4": {"Vzz_1e21_V_per_m2": 28.5, "asymmetry": 0.9, "isotope": "79Br", "quadrupole_coupling_size_MHz": 212, "highest_NQR_line_MHz": 120}}}, "ground_state": {"method": "r²SCAN+rVV10", "program": "dft", "energy_above_hull_meV_per_atom": 52, "magnetic_order": "ferromagnetic", "kind_of_order_is_decided_in_this_method": false}, "notes_on_the_results": {"notes": ["By Löwdin's projections, Re's d orbitals hold 5.43 electrons, and dxy + dx²−y² − (dxz + dyz)/2 − dz² is +0.05, with z along the axis of Vzz. These counts move charge from anions to cations, so they compare only between sites with like neighbours, and to about 0.03 electron. A positive imbalance makes Vzz more positive, but uneven p orbitals, which aren't counted, often outweigh it.", "At Cs, Ag, Br1, Br2, Br3 and Br4, a coarser mesh of k-points may change the gradient by up to a quarter, or by 0.04 × 10²¹ V/m² where it is small.", "Where the asymmetry is near 1, Vzz's sign and axis say little.", "The remaining notes are on the crystal's structure and ground state.", "The crystal's relaxation moved far from the starting structure.", "The magnetic order is undecided, since the lowest states are too close to rank with confidence.", "The ground state's Fermi level lies about 0.3 eV below a gap of about 0.9 eV, with 1 hole between them for every 12 atoms."]}, "run_times": {"this_property": ["r²SCAN+rVV10 single point with electric field gradients (12 atoms, 560 k-points, spin-polarised, 800 eV cutoff): 14 min on 32 vCPUs (Intel Xeon).", "r²SCAN+rVV10 single point with electric field gradients (12 atoms, 288 k-points, spin-polarised, 800 eV cutoff): 8.7 min on 16 vCPUs (Intel Xeon).", "r²SCAN+rVV10 single point (12 atoms, 240 k-points, spin-polarised): 79 s on 16 vCPUs (Intel Xeon).", "Together these used 10 vCPU-hours."]}}